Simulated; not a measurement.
{"formula": "La3CuGe", "space_group": "C2/m", "property": "magnetic ground state among collinear orders", "method": {"name": "r²SCAN", "program": "dft", "known_error": "On metals with no moment on V to Ni or in an f shell in our tests, it told rightly whether a magnet has a net moment or is an antiferromagnet in 4 of 7, gave moments to 7 of 18 that have no magnetic order, and made weak magnets' moments several times too large. Its competing phases and elements may have used any of our builds. Put on one zero, their energies agreed within 0.13 meV per atom in nine of ten, but about one magnetic run in fifty ended in another state."}, "notes": ["The moments are spins alone, and a site's is that within a sphere whose radius is about 0.4 of its atom's shortest bond.", "A label such as La1 counts that element's sites, in the structure's order.", "The polarisation is averaged over about 0.1 eV.", "r²SCAN can give a metal moments that are too large, or that the real one lacks, and can choose the wrong order."], "caution": "Some of these results are doubtful; see the notes after them.", "structure": {"cell": {"a": 15.773, "b": 4.231, "c": 8.78, "beta": 90.59}, "sites": [["La", "4i", 0.0389, 0, 0.3337], ["La", "4i", 0.2471, 0, 0.6835], ["La", "4i", 0.3943, 0, 0.0593], ["Cu", "4i", 0.2138, 0, 0.0565], ["Ge", "4i", 0.3878, 0, 0.4255]], "relaxed_in": "r²SCAN", "starting_structure": "a calculated one from the Alexandria database"}, "values": {"magnetic_order": "ferromagnetic", "kind_of_order_is_decided_in_this_method": false, "net_moment_μB_per_formula_unit": 1.25, "magnetisation_T": 0.1, "site_moments_μB": {"La1": 0.17, "La2": 0.08, "La3": 0.14}, "spin_polarisation_at_fermi_level_percent": 11, "list_of_orders": [{"order": "parallel spins", "energy_meV_per_magnetic_atom": 0}, {"order": "spins opposed in none of the La1–La1 pairs at 5.97 Å and all at 7.55 Å", "energy_meV_per_magnetic_atom": 0.1}, {"order": "spins opposed in half of the La1–La1 pairs at 5.97 Å and all at 7.55 Å (0.2 μB on only half of the La)", "energy_meV_per_magnetic_atom": 4.7}, {"order": "spins opposed in all of the La1–La1 pairs at 5.97 Å and none at 7.55 Å", "energy_meV_per_magnetic_atom": 6.9}]}, "ground_state": {"method": "r²SCAN", "program": "dft", "energy_above_hull_meV_per_atom": 79}, "notes_on_the_results": {"notes": ["By their coarse meshes of k-points, the list's energies can be several meV off.", "The magnetic order is undecided, since the lowest states are too close to rank with confidence. One of them has opposed spins and no net moment, and the values are for another.", "No state is clearly lower than this one, of those found from 14 collinear starts. The list's distances and energies, per magnetic atom, are from rougher runs with fewer k-points, on the structure relaxed from parallel spins. With the full k-points, and relaxed only where that promised a gain, the best other state lies 0.1 meV per magnetic atom higher. Most of the moment lies outside the spheres of the atoms that count as magnetic, so these energies aren't couplings between those atoms' spins. The list leaves out further states, from +9.7 up. One rougher run, whose opposed spins are slight within the atomic spheres, ended 1.7 meV per magnetic atom below parallel spins, and isn't counted among the other states. The atoms that count as magnetic here are 2/3 of the La."]}}